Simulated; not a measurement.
{"formula": "LiBa4Pu3O12", "space_group": "C2/m", "property": "magnetic ground state among collinear orders", "method": {"name": "r²SCAN", "program": "dft", "known_error": "On compounds of Ce, Yb and the actinides in our tests, it told rightly whether a magnet has a net moment or is an antiferromagnet in 29 of 41, and gave moments to 30 of 43 that have no magnetic order."}, "notes": ["The moments are spins alone, and a site's is that within a sphere whose radius is about 0.4 of its atom's shortest bond.", "A label such as Pu2 counts that element's sites, in the structure's order.", "The values with spin–orbit coupling rest on a further run, with no atom moved and the spins started along c. All the others leave it out. A small change in an actinide's spin doesn't show that the coupling matters little.", "A partly filled 5f shell has several states in r²SCAN, and a calculation can end in one that is up to 0.1 eV per atom above the lowest, with another gap and another ranking of the magnetic orders. An order of the 5f electrons can distort a crystal far more here than it really does: in our tests it strained a cubic one by 3.5%.", "The moments on plutonium are the spins alone, without the orbital moment, which opposes the spin and is usually as large or larger. The real moments on plutonium, and their order, may be quite different, or they may vanish.", "r²SCAN puts the filled 5f levels of plutonium too high and the empty ones too low, so the real gap may be much wider than r²SCAN's, as it was by 1.5 to 2 eV in our tests of three dioxides."], "caution": "Some of these results are doubtful; see the notes after them.", "structure": {"cell": {"a": 8.616, "b": 12.264, "c": 7.468, "beta": 125.13}, "sites": [["Li", "2a", 0, 0, 0], ["Ba", "2c", 0, 0, 0.5], ["Ba", "2d", 0, 0.5, 0.5], ["Ba", "4e", 0.25, 0.25, 0], ["Pu", "2b", 0, 0.5, 0], ["Pu", "4f", 0.25, 0.25, 0.5], ["O", "4h", 0, 0.2203, 0.5], ["O", "4i", 0.2438, 0, 0.9487], ["O", "8j", 0.0876, 0.3733, 0.2461], ["O", "8j", 0.1597, 0.1357, 0.2681]], "relaxed_in": "r²SCAN", "starting_structure": "a calculated one from the Alexandria database"}, "values": {"magnetic_order": "ferrimagnetic", "kind_of_order_is_decided_in_this_method": false, "net_moment_μB_per_formula_unit": 3.0, "magnetisation_T": 0.11, "site_moments_μB": {"Pu2": 2.69, "Pu1": -2.67, "O1": -0.05, "O4": -0.11, "O2": 0.1}, "with_spin_orbit": {"sizes_of_spin_moments_μB": {"Pu": 2.5}, "net_spin_moment_μB_per_formula_unit": 2.85}, "without_it_on_the_same_k_points": {"sizes_of_spin_moments_μB": {"Pu": 2.68}, "net_spin_moment_μB_per_formula_unit": 3.0}, "list_of_orders_from_another_structure_or_filling": [{"order": "the ground state's order (spins opposed in none of the Pu2–Pu2 pairs at 4.31 Å and all of the Pu1–Pu2 pairs at 4.33 Å)", "energy_meV_per_magnetic_atom": -10.2}, {"order": "spins opposed in all of the Pu2–Pu2 pairs at 4.31 Å and half of the Pu1–Pu2 pairs at 4.33 Å", "energy_meV_per_magnetic_atom": -8.4}, {"order": "spins opposed in all of the Pu2–Pu2 pairs at 4.31 Å and all of the Pu1–Pu2 pairs at 4.33 Å", "energy_meV_per_magnetic_atom": -8.4}, {"order": "parallel spins", "energy_meV_per_magnetic_atom": 0}]}, "ground_state": {"method": "r²SCAN", "program": "dft", "energy_above_hull_meV_per_atom": 0}, "notes_on_the_results": {"notes": ["By their coarse meshes of k-points, the list's energies can be several meV off.", "The runs in the list of orders had another structure, spin state or filling of the orbitals than the ground state, so their energies don't measure the coupling of its spins.", "The crystal's relaxation began in space group Im-3m with 20 atoms in the primitive cell, and didn't keep that symmetry.", "The magnetic order is undecided, since the lowest states are too close to rank with confidence. One of them has opposed spins and no net moment, and the values are for another. Spins are parallel out to 4.31 Å, and opposed in all of the Pu1–Pu2 pairs at 4.33 Å and in all at 6.11 Å. The pairs that O bridges at over 140° are Pu–O–Pu at 4.31 Å (161°), all parallel; and Pu–O–Pu at 4.33 Å (164°), all opposed.", "This is the lowest state found from 19 collinear starts. The list's distances and energies, per Pu, are from rougher runs with fewer k-points, on one structure close to the final one. With the two compared states relaxed and with the full k-points, this state lies 11.9 meV per Pu below parallel spins. The gap depends on the order: in r²SCAN and on the same k-points, another state, with opposed spins and no net moment, has a gap that is 0.30 eV wider. The list leaves out further states, from −6.6 up.", "The starting structure's symmetry leaves electrons in a partly filled degenerate level, so strains that split it were tried too, and led to this state.", "Parallel spins gain 307 meV per Pu on leaving the crystal's symmetry, under which the electrons share a degenerate level's orbitals equally. That comes from filling some of those orbitals rather than others, together with the distortion, and mostly from the filling if the atoms hardly move. The comparison of the orders allows for it.", "Spin–orbit coupling, which the search of orders leaves out, splits an f shell's levels by itself, so the real crystal may gain nothing by distorting."]}}